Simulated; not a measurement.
{"formula": "HfFePt2", "space_group": "P4/mmm", "property": "magnetic ground state among collinear orders", "method": {"name": "r²SCAN", "program": "dft", "known_error": "On metals of V to Ni other than oxides and halides in our tests, it told rightly whether a magnet has a net moment or is an antiferromagnet in 82 of 96, made strong magnets' net moments 14% too large on average, and gave moments to 13 of 22 that have no magnetic order. Its competing phases and elements may have used any of our builds. Put on one zero, their energies agreed within 0.13 meV per atom in nine of ten, but about one magnetic run in fifty ended in another state."}, "notes": ["The moments are spins alone, and a site's is that within a sphere whose radius is about 0.4 of its atom's shortest bond.", "The values with spin–orbit coupling rest on a further run, with no atom moved and the spins started along c. All the others leave it out.", "Moments that are too large can reverse the polarisation's sign, as they do in iron.", "r²SCAN puts the magnetic metals Cr, Fe and Co too low in energy beside many of their compounds, so one that has been made can seem unstable, most of all where that element is among its competing phases.", "In our tests r²SCAN made most magnetic metals' net moments too large, a few by over half. A weak moment can be several times too large, and even a large one may not be real."], "caution": "Some of these results are doubtful; see the notes after them.", "values": {"magnetic_order": "ferromagnetic", "kind_of_order_is_decided_in_this_method": true, "net_moment_μB_per_formula_unit": 2.1, "magnetisation_T": 0.4, "site_moments_μB": {"Hf": -0.29, "Fe": 2.67, "Pt": 0.05}, "spin_polarisation_at_fermi_level_percent": -49, "with_spin_orbit": {"sizes_of_spin_moments_μB": {"Hf": 0.28, "Fe": 2.67}, "net_spin_moment_μB_per_formula_unit": 2.13}, "without_it_on_the_same_k_points": {"sizes_of_spin_moments_μB": {"Hf": 0.29, "Fe": 2.67}, "net_spin_moment_μB_per_formula_unit": 2.11}, "list_of_orders": [{"order": "parallel spins", "energy_meV_per_magnetic_atom": 0}, {"order": "spins opposed in 1/6 of the Fe–Fe pairs at 3.95 Å", "energy_meV_per_magnetic_atom": 24}, {"order": "spins opposed in 1/3 of the Fe–Fe pairs at 3.95 Å", "energy_meV_per_magnetic_atom": 42}, {"order": "spins opposed in 2/3 of the Fe–Fe pairs at 3.95 Å", "energy_meV_per_magnetic_atom": 119}, {"order": "spins opposed in all of the Fe–Fe pairs at 3.95 Å", "energy_meV_per_magnetic_atom": 143}]}, "structure": {"cell": {"a": 3.952, "c": 3.952}, "sites": [["Hf", "1a", 0, 0, 0], ["Fe", "1c", 0.5, 0.5, 0], ["Pt", "2e", 0, 0.5, 0.5]], "relaxed_in": "r²SCAN", "starting_structure": "a calculated one from the Alexandria database"}, "ground_state": {"method": "r²SCAN", "program": "dft", "energy_above_hull_meV_per_atom": 74}, "notes_on_the_results": {"notes": ["By their coarse meshes of k-points, the list's energies can be several meV off.", "The polarisation is averaged over about 0.1 eV, and is negative since it favours the minority spin.", "The opposed moments on Hf are too small to count in the order's name, and over 0.5 μB they would make it ferrimagnetic.", "This is the lowest state found from eight collinear starts. The list's distances and energies, per Fe, are from rougher runs with fewer k-points, on the structure relaxed from parallel spins. With the two compared states relaxed and with the full k-points, the best other state of short period (spins opposed in 1/3 of the pairs at 3.95 Å) lies 30 meV per Fe higher. An order that turns over less often, as with two layers up and two down, or unevenly, as with one spin in four, lies closer to parallel spins, at +18.1 meV per Fe with the full k-points, but isn't counted as the best other state. The list leaves out further states, from +116 up."]}}